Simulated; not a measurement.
{"formula": "La4P3Cl", "space_group": "Cmmm", "property": "relaxed structure and formation energy", "method": {"name": "r²SCAN+rVV10", "program": "dft"}, "notes": ["A learned potential took the relaxation's first steps, and DFT finished it. No distortion of lower symmetry was looked for, except any that an order of spins or orbitals brings, so the crystal may be unstable against one.", "The hull is built from a list of measured and predicted phases of these elements, in the same method. Most of those were relaxed by a learned potential and then loosely by DFT, which in a few left the potential's cell as it was.", "The states at the Fermi level are averaged over about 0.1 eV.", "A label such as La1 counts that element's sites, in the structure's order.", "The formation energy is relative to double hcp La, black P (measured enthalpies usually start from red P or else from white P, which lies higher) and Cl₂ molecules.", "Our list of phases has no other structure of this formula, so none was compared."], "structure": {"cell": {"a": 8.509, "b": 11.988, "c": 4.239}, "sites": [["La", "4g", 0.2645, 0, 0], ["La", "4j", 0, 0.2558, 0.5], ["P", "2c", 0.5, 0, 0.5], ["P", "4e", 0.25, 0.25, 0], ["Cl", "2d", 0, 0, 0.5]], "relaxed_in": "r²SCAN+rVV10", "before_relaxation": {"source": "a calculated one from the Alexandria database", "space_group": "Cmmm", "cell": {"a": 8.533, "b": 12.01, "c": 4.245}, "sites": [["La", "4g", 0.2658, 0, 0], ["La", "4j", 0, 0.2563, 0.5], ["P", "2c", 0.5, 0, 0.5], ["P", "4e", 0.25, 0.25, 0], ["Cl", "2d", 0, 0, 0.5]]}}, "values": {"formation_energy_eV_per_atom": -1.964, "energy_above_hull_meV_per_atom": 0, "cohesive_energy_eV_per_atom": 5.57, "band_gap_eV": 0.0, "states_at_fermi_level_per_eV_per_atom": 0.37, "unenhanced_sommerfeld_coefficient_mJ_per_K2_per_mol_of_atoms": 0.87, "density_g_per_cm3": 5.25, "volume_Å3_per_atom": 27.02, "magnetic_order": "none", "dimensions_of_bonding": 3, "is_polar": false, "nearest_neighbours_Å": {"La–P": 2.92, "La–Cl": 3.07}, "neighbours": {"La1": "4 P (2 at 2.92 and 2 at 3.00 Å) and 2 Cl at 3.09 Å [LaP₄Cl₂ octahedron, angles 87 to 93°]", "La2": "5 P (1 at 2.93 and 4 at 3.00 Å) and 1 Cl at 3.07 Å [LaP₅Cl octahedron]", "P1": "6 La (4 at 2.92 and 2 at 2.93 Å)", "P2": "6 La at 3.00 Å", "Cl": "6 La (2 at 3.07 and 4 at 3.09 Å)"}, "lowest_mixture_of_other_formulas": [{"formula": "La6P5Cl", "space_group": "C2/m", "share_of_atoms": 0.5, "formation_energy_eV_per_atom": -1.941, "structure_is_from": "Alexandria"}, {"formula": "La3P2Cl", "space_group": "Immm", "share_of_atoms": 0.5, "formation_energy_eV_per_atom": -1.983, "structure_is_from": "Alexandria"}], "energy_above_that_mixture_meV_per_atom": -2}, "notes_on_the_results": {"notes": ["Through its 4 P and 2 Cl, La1 shares edges with 12 La, and corners with 6 La (La–P/Cl–La 180°). Through its 5 P and 1 Cl, La2 shares edges with 12 La, and corners with 6 La (La–P/Cl–La 180°).", "The relaxed crystal is itself among the listed phases, one from Alexandria.", "No lower state came from starting with parallel spins."], "on_the_method": {"known_error": "On compounds with a large volume per atom in our tests, it missed measured formation enthalpies by 0.06 eV per atom and volumes by 1.7% on average. Its competing phases and elements may have used any of our builds. Put on one zero, their energies agreed within 0.13 meV per atom in nine of ten, but about one magnetic run in fifty ended in another state."}}, "run_times": {"relaxation_and_ground_state": ["The learned potential PET-MAD, first guess at the structure, which DFT may not use (8 atoms): 11 s on 4 vCPUs (AMD EPYC).", "r²SCAN+rVV10 single point, 5 runs (8 atoms): from 10 s (144 k-points, light settings) to 24 s (384 k-points) on 4 vCPUs (Intel Xeon), summing to 86 s.", "r²SCAN+rVV10 relaxation (8 atoms, 225 k-points, 4 steps): 11 s on 16 vCPUs (Intel Xeon).", "r²SCAN+rVV10 single point with band energies (8 atoms, 224 k-points, bands at 168 k-points): 6 s on 16 vCPUs (AMD EPYC).", "Together these used 11 vCPU-minutes."]}}